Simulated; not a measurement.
{"formula": "GdCoTeO6", "space_group": "P-31c", "property": "band gap", "method": {"name": "HSE06, without phonons or spin–orbit coupling, but for the values that name the coupling", "program": "dft", "known_error": "In our tests on eight compounds of Cr, Fe, Co or Ni without moments, HSE06's gap was always wider than the measured one, by 0.5 to 2.3 eV, about as much as it lay above plain r²SCAN's."}, "notes": ["The least direct gap is taken within one spin.", "If this gap lies between the filled and the empty d levels of Co, HSE06 may overstate it, since in pyrite it sets such levels over 1 eV farther apart than GW does (Zhang and Jiang, 2021, Front. Chem. 9, 747972).", "HSE06's band edges were sought on its k-mesh, at points where the ground state's bands lie at or near their edges, and where its own levels pointed to a narrower gap. So a place that symmetry doesn't fix is usually taken from those bands, and is only rough.", "That is with the moments along c, and is only an estimate, since a magnet's band edges may be other states in the two methods.", "Coordinates of k are in the reciprocal axes of the conventional cell.", "The remaining notes are on the crystal's structure and ground state.", "r²SCAN+U can choose the wrong magnetic order, or give one to a crystal that really has none."], "caution": "The crystal's structure or ground state is in some doubt; see the notes after the results.", "structure": {"cell": {"a": 5.02, "c": 9.998}, "sites": [["Gd", "2b", 0, 0, 0], ["Co", "2c", "1/3", "2/3", 0.25], ["Te", "2d", "2/3", "1/3", 0.25], ["O", "12i", 0.0021, 0.3672, 0.1434]], "relaxed_in": "r²SCAN+U (U = 2.3 eV on Co)", "starting_structure": "a guess, made by putting other elements into another crystal's structure, and relaxing or resizing it with learned potentials"}, "values": {"band_gap_eV": 4.59, "gap_type": "indirect, but nearly direct", "valence_top_at": "M", "conduction_bottom_at": "near k = (0.25, 0.25, 0.4)", "least_direct_gap_eV": 4.6, "least_direct_gap_at": "near k = (0.55, −0.26, 0.46)", "band_gap_with_spin_orbit_eV": 4.58, "sizes_of_the_largest_moments_within_atomic_spheres_μB": {"Gd": 6.89}}, "ground_state": {"method": "r²SCAN+U", "program": "dft", "energy_above_hull_meV_per_atom": 0, "band_gap_eV": 3.17, "band_gap_with_spin_orbit_eV": 3.16, "magnetic_order": "ferromagnetic", "kind_of_order_is_decided_in_this_method": false}, "notes_on_the_results": {"notes": ["Both edges belong to the majority spin.", "The gap with spin–orbit coupling is HSE06's, less the 0.01 eV that the coupling takes from the gap in r²SCAN+U on this structure.", "The remaining notes are on the crystal's structure and ground state.", "The magnetic order is undecided, since the lowest states are too close to rank with confidence.", "The gap depends on the order: in r²SCAN+U and on the same k-points, another state, with opposed spins and no net moment, has a gap that is 0.05 eV wider."]}, "run_times": {"this_property": ["HSE06 single point with band energies (18 atoms, 32 k-points, bands at 3 k-points, spin-polarised): 42 s on 16 vCPUs (Intel Xeon)."]}}